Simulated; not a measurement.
{"formula": "RbLiOsBr6", "space_group": "P312", "property": "effective masses", "method": {"name": "r²SCAN+rVV10 without spin–orbit coupling or phonons, as the bare bands' conductivity masses, averaged over each edge's carriers at 300 K", "program": "The DFT code and BoltzTraP2 26.3.1"}, "notes": ["A carrier's mass is the harmonic mean over directions.", "The distance to the next band is the least at one k-point, among the states within 0.1 eV of the edge.", "Spin–orbit coupling on its heavy atoms can change the masses markedly.", "The moments are held in their order, which a real crystal may have lost at 300 K. Another order, even of nearly the same energy, can halve or double a heavy mass.", "Values are capped at 50 mₑ. A heavier mass is only rough, and the interpolation's noise can make it far too light.", "The remaining notes are on the crystal's structure and ground state.", "Without a U, the gap in r²SCAN+rVV10 of a compound with moments on an open d shell can be several times too narrow.", "With spin–orbit coupling a gap in r²SCAN+rVV10 is usually too narrow, so it needn't be nearer the real one than the gap without.", "The magnetic orders were compared without spin–orbit coupling, which is strong on Os, and can change which is lowest.", "r²SCAN+rVV10 can choose the wrong magnetic order, or give one to a crystal that really has none."], "caution": "Some of these results are doubtful; see the notes after them.", "structure": {"cell": {"a": 6.682, "c": 7.565}, "sites": [["Rb", "1a", 0, 0, 0], ["Li", "1d", "1/3", "2/3", 0.5], ["Os", "1f", "2/3", "1/3", 0.5], ["Br", "6l", 0.3751, 0.0198, 0.6918]], "relaxed_in": "r²SCAN+rVV10", "starting_structure": "a calculated one from the Alexandria database"}, "values": {"electron_mass_mₑ": 11, "electron_masses_by_direction_mₑ": {"in the ab plane": 7.2, "along c": "over 50"}, "electron_density_of_states_mass_mₑ": 10, "effective_density_of_conduction_states_at_300_K_per_cm3": 8.5e+20, "distance_to_the_next_conduction_band_of_its_spin_eV": 0.05, "hole_mass_mₑ": 8.6, "hole_masses_by_direction_mₑ": {"in the ab plane": 5.8, "along c": "over 50"}, "hole_density_of_states_mass_mₑ": 7.3, "effective_density_of_valence_states_at_300_K_per_cm3": 5e+20, "distance_to_the_next_valence_band_of_its_spin_eV": 0.42}, "ground_state": {"method": "r²SCAN+rVV10", "program": "dft", "energy_above_hull_meV_per_atom": 73, "magnetic_order": "antiferromagnetic", "kind_of_order_is_decided_in_this_method": false}, "notes_on_the_results": {"notes": ["Electrons: 7.25 mₑ in the ab plane and 45000 along c, with a harmonic mean of 10.9. Their density-of-states mass, with all bands and valleys, is 10.5 mₑ. At the edge's own wavevector, the next band of its spin lies 0.16 eV higher. Among the states within 0.1 eV of the edge, that vertical distance falls to about 0.05 eV.", "Holes: 5.82 mₑ in the ab plane and 140 along c, with a harmonic mean of 8.56. Their density-of-states mass, with all bands and valleys, is 7.33 mₑ. At the edge's own wavevector, the next band of its spin lies 0.51 eV lower. Among the states within 0.1 eV of the edge, that vertical distance falls to about 0.42 eV.", "The gap of these bands, 0.38 eV, is well under HSE06's, 1.43, so their edges may be other states than the real ones, or have other shapes.", "The magnetic cell is twice as large as the crystal's primitive cell. That folds the bands, so the next band can be the same one, brought from another wavevector.", "The remaining notes are on the crystal's structure and ground state.", "The magnetic order is undecided, since the lowest states are too close to rank with confidence.", "The gap depends on the order: in r²SCAN+rVV10 and on the same k-points, another state, with a net moment of 2.0 μB per formula unit, has a gap that is 0.06 eV narrower.", "By the formula's charges, its Os has four 5d electrons, and in an octahedron spin–orbit coupling usually leaves such an ion with no moment (J = 0). So the real crystal may well have no moments on Os, and no order of them. In our tests K₂OsBr₆ and Ba₂YIrO₆ kept their moments even with the coupling, though both are really non-magnetic (Warzanowski et al., doi:10.1103/PhysRevB.108.125120, 2023; and Hammerath et al., arXiv:1707.06027, 2017)."], "on_the_method": {"known_error": "We have no test on magnets or on bands as narrow as its electrons' and holes', whose masses depend strongly on the functional, and whose real carriers often hop as small polarons."}}, "run_times": {"this_property": ["r²SCAN+rVV10 single point with band energies, 5 runs (18 atoms, 75 k-points, spin-polarised): from 25 s (bands at 17 k-points) to 3.4 min (bands at 320 k-points) on 16 vCPUs, summing to 6.7 min.", "BoltzTraP2, band interpolation and Boltzmann transport (18 atoms, 8 bands, 38 irreducible k-points): 3 s on 4 vCPUs (AMD EPYC).", "Together these used 1.8 vCPU-hours."]}}